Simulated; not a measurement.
{"formula": "Y3RhB7", "space_group": "Cmcm", "property": "plasma frequency and Fermi velocity", "method": {"name": "r²SCAN", "program": "The DFT code and BoltzTraP2 26.3.1", "known_error": "In our tests on 28 metals, its plasma frequencies missed the measured ones by 13% in the median and were mostly too high, most of all in the magnets Fe and FeSn, at 1.7 and 2.6 times the measured."}, "notes": ["BoltzTraP2 interpolated the bands from 1035 irreducible k-points. The sums over the Fermi surface are at 300 K, without spin–orbit coupling. The plasma frequency is Drude's, unscreened. All electrons are taken to have one mean free path λ, which isn't calculated. Correlations that make electrons heavier are left out."], "values": {"plasma_frequency_eV": 2.19, "rms_fermi_velocity_1e5_m_per_s": 3.12, "resistivity_times_mean_free_path_1e-16_ohm_m2": 33.9, "lowest_plasma_frequency_eV": 1.83, "highest_plasma_frequency_eV": 2.75, "resistivity_times_mean_free_path_along_best_axis_1e-16_ohm_m2": 22.3, "resistivity_times_mean_free_path_along_worst_axis_1e-16_ohm_m2": 47.7}, "structure": {"cell": {"a": 3.496, "b": 15.765, "c": 9.381}, "sites": [["Y", "4c", 0, 0.2464, 0.25], ["Y", "8f", 0, 0.1064, 0.5602], ["Rh", "4c", 0, 0.0538, 0.25], ["B", "4c", 0, 0.4574, 0.25], ["B", "8f", 0, 0.2728, 0.5345], ["B", "8f", 0, 0.3681, 0.6517], ["B", "8f", 0, 0.4792, 0.5968]], "relaxed_in": "r²SCAN", "starting_structure": "a calculated one from the Alexandria database"}, "ground_state": {"method": "r²SCAN", "program": "dft", "energy_above_hull_meV_per_atom": 55, "magnetic_order": "none"}, "notes_on_the_results": {"notes": ["The plasma frequency is 2.75 eV along a, 1.85 along c and 1.83 along b, with a root mean square of 2.19. On their own k-mesh, these sums have 0.22 states per eV and atom at the Fermi level.", "The resistivity times λ is 22.3 × 10⁻¹⁶ Ω m² along a, 44.3 along c and 47.7 along b, with a harmonic mean of 33.9."]}, "run_times": {"this_property": ["r²SCAN single point with band energies, 7 runs (22 atoms, 240 k-points): from 15 s (bands at 64 k-points) to 41 s (bands at 1,035 k-points) on 16 vCPUs (AMD EPYC), summing to 2.8 min.", "BoltzTraP2, band interpolation and Boltzmann transport, 4 runs (22 atoms, 6 bands): from 2 s (64 irreducible k-points) to 6 s (1,035 irreducible k-points) on 4 vCPUs (AMD EPYC), summing to 13 s.", "Together these used 45 vCPU-minutes."]}}